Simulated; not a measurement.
{"formula": "CoNi4Zn", "space_group": "P4/mmm", "property": "plasma frequency and Fermi velocity", "method": {"name": "r²SCAN", "program": "The DFT code and BoltzTraP2 26.3.1", "known_error": "In our tests on 28 metals, its plasma frequencies missed the measured ones by 13% in the median and were mostly too high, most of all in the magnets Fe and FeSn, at 1.7 and 2.6 times the measured."}, "notes": ["BoltzTraP2 interpolated the bands from 392 irreducible k-points. The sums over the Fermi surface are at 300 K, without spin–orbit coupling. The plasma frequency is Drude's, unscreened. All electrons are taken to have one mean free path λ, which isn't calculated. Correlations that make electrons heavier are left out.", "These are the figures of the magnetic order that is given, and can change much with that order.", "The remaining notes are on the crystal's structure and ground state.", "r²SCAN puts the magnetic metals Cr, Fe and Co too low in energy beside many of their compounds, so one that has been made can seem unstable, most of all where that element is among its competing phases.", "r²SCAN can give a metal moments that are too large, or that the real one lacks, and can choose the wrong order."], "caution": "The crystal's structure or ground state is in some doubt; see the notes after the results.", "structure": {"cell": {"a": 2.502, "c": 10.418}, "sites": [["Co", "1a", 0, 0, 0], ["Ni", "2g", 0, 0, 0.3279], ["Ni", "2h", 0.5, 0.5, 0.1642], ["Zn", "1d", 0.5, 0.5, 0.5]], "relaxed_in": "r²SCAN", "starting_structure": "a calculated one from the Alexandria database"}, "values": {"plasma_frequency_eV": 4.86, "rms_fermi_velocity_1e5_m_per_s": 3.58, "resistivity_times_mean_free_path_1e-16_ohm_m2": 7.96, "lowest_plasma_frequency_eV": 2.89, "highest_plasma_frequency_eV": 5.59, "resistivity_times_mean_free_path_along_best_axis_1e-16_ohm_m2": 5.94, "resistivity_times_mean_free_path_along_worst_axis_1e-16_ohm_m2": 24.8}, "ground_state": {"method": "r²SCAN", "program": "dft", "energy_above_hull_meV_per_atom": 38, "magnetic_order": "antiferromagnetic", "kind_of_order_is_decided_in_this_method": false}, "notes_on_the_results": {"notes": ["The plasma frequency is 5.59 eV in the ab plane and 2.89 along c, with a root mean square of 4.86. On their own k-mesh, these sums have 0.77 states per eV and atom at the Fermi level.", "The resistivity times λ is 5.94 × 10⁻¹⁶ Ω m² in the ab plane and 24.8 along c, with a harmonic mean of 7.96.", "The remaining notes are on the crystal's structure and ground state.", "The magnetic order is undecided, since the lowest states are too close to rank with confidence."]}, "run_times": {"this_property": ["r²SCAN single point with band energies, 6 runs (12 atoms, 784 k-points, spin-polarised): from 21 s (bands at 84 k-points) to 48 s (bands at 320 k-points) on 16 vCPUs (AMD EPYC), summing to 3.2 min.", "BoltzTraP2, band interpolation and Boltzmann transport, 3 runs (12 atoms, 36 bands): from 11 s (84 irreducible k-points) to 22 s (392 irreducible k-points) on 4 vCPUs (AMD EPYC), summing to 45 s.", "Together these used 54 vCPU-minutes."]}}